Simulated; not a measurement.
{"formula": "Bi5O7(NO3)", "space_group": "P2_1/c", "property": "point defect", "of": {"defect": "interstitial Li"}, "method": {"name": "r²SCAN supercell at one k-point, searched from several starting structures in PBEsol, corrected for its size, and set against HSE06's band edges", "program": "VASP 6.6.1, with our DFT code for the band edges and the permittivity, and pydefect 0.10.1 for the correction"}, "notes": ["Charges from +1 to −3 were calculated, in a supercell of 128 atoms whose images lie 8.7 Å apart. There, at one mean-value k-point, away from Γ, VASP relaxed eleven defect structures with PBEsol, and then, with r²SCAN, the best at each charge that the defect held. A relaxation stops, often at its first step in the second functional, once it is predicted to gain under 4 meV more in the first or 8 meV in the second, and that gain is counted. One that runs out of steps may have up to 50 meV left. The size correction (after Kumagai and Oba) uses a static permittivity of 18 to 24 by axis.", "Only its likeliest places were calculated, so a lower one may have been missed. Only the nearest neighbours are listed, so longer bonds may be left out. In such a compound of Bi, HSE06's gap may be too wide as well as too narrow, and the levels' depths err with it. The edges' error also passes into the formation energies of charged states, and of those with a shallow or localised carrier."], "caution": "Some of these results are doubtful; see the notes after them.", "structure": {"cell": {"a": 8.644, "b": 23.362, "c": 5.559, "beta": 108.34}, "sites": [["Bi", "4e", 0.0013, 0.2014, 0.1984], ["Bi", "4e", 0.3018, 0.5613, 0.4132], ["Bi", "4e", 0.3476, 0.6879, 0.905], ["Bi", "4e", 0.3478, 0.189, 0.8778], ["Bi", "4e", 0.3622, 0.0615, 0.4013], ["N", "4e", 0.0035, 0.0741, 0.6867], ["O", "4e", 0.0692, 0.6105, 0.9789], ["O", "4e", 0.0685, 0.5302, 0.7821], ["O", "4e", 0.145, 0.7453, 0.6602], ["O", "4e", 0.1496, 0.083, 0.8171], ["O", "4e", 0.1596, 0.234, 0.6006], ["O", "4e", 0.2525, 0.641, 0.529], ["O", "4e", 0.3986, 0.1455, 0.5705], ["O", "4e", 0.4579, 0.5291, 0.7729], ["O", "4e", 0.4805, 0.7427, 0.7164], ["O", "4e", 0.4877, 0.5968, 0.2937]], "relaxed_in": "r²SCAN", "starting_structure": "a measured one from the Crystallography Open Database"}, "values": {"host_band_gap_eV": 3.91, "stable_charges": [1], "further_charges_may_be_stable": true, "transition_levels": [], "formation_energy_with_fermi_level_at_valence_band_top_eV": {"+1": -0.8}, "formation_energy_with_fermi_level_in_mid_gap_eV": 1.16, "growth_for_these_energies": {"chemical_potentials_from_elements_at_0_K_eV": {"Li": -3.12}, "in_equilibrium_with": ["N₂ gas at 1000 K and 1 bar", "solid Bi₂O₃ from the Materials Project", "solid Li₃BiO₄ from the Materials Project"]}}, "ground_state": {"method": "r²SCAN", "program": "our DFT code", "energy_above_hull_meV_per_atom": 0, "magnetic_order": "none"}, "notes_on_the_results": {"notes": ["Aligned by the mean electrostatic potential, HSE06's valence-band top lies 0.49 eV below r²SCAN's, and its conduction-band bottom 0.41 eV above r²SCAN's, whose gap is 3.01 eV with the supercell's settings. These values leave out spin–orbit coupling, which narrows the ground state's gap by 0.06 eV. Unless it is said below, a deep level stays put while those edges move, so its depth changes by that edge's shift.", "At a charge of +1, it has 4 O at 1.90 to 2.07 Å. At a charge of −1, it has 4 O at 1.80 to 2.00 Å, and one N atom has moved 1.7 Å away from it. At a charge of −3, it has 4 O at 1.81 to 2.03 Å, and one N atom has moved 1.6 Å away from it.", "By these energies the crystal can't form from N₂ and O₂ at 1000 K and 1 bar (−1.03 eV for N and −1.10 eV for O), so the growth that needs the least of those gases is taken, whether or not it is the best. From its element at 0 K, whatever else that would form, it costs 3.11 eV less.", "The following capture's numbers are only for information, and aren't settled, since the energy of one of its two charges isn't. At a charge of −3 the defect can capture a hole from the valence-band top, which frees 2.87 eV. The atoms then move, by 10.8 amu^½ Å in mass-weighted distance, and give 1.47 eV to phonons, so the emission peaks at 1.40 eV. Of that relaxation, 0.10 eV is the correction for the cell's size, mostly for the ions' polarisation beyond it. The motion and its forces are only those within the cell. By the forces that set off that motion, the phonons' mean energy is 68 meV, and so the Huang–Rhys factor is 22. That makes the band 0.75 eV wide at half its height in the cold, and 0.80 eV at 300 K. The two states' parabolas cross 0.33 eV up, which is the classical barrier to capture without light. Any error in HSE06's gap passes into these energies. This capture is at the level (−2/−3), 2.87 eV above the valence-band top and 1.05 eV below the conduction-band bottom. That isn't among the levels above, since the state at a charge of −2 misses being stable by 0.14 eV where it comes nearest. In that state, with one unpaired electron and 58% of the atoms' spin on one N, it has 4 O at 1.82 to 2.10 Å, and one N atom has moved 1.9 Å away from it.", "At a charge of −1 or −3 the defect has more electrons than its kind usually holds. The extra electrons may be trapped on the host's atoms beside it, and no run shows whether they would be lower if trapped far away.", "At a charge of −3, but for the move of the conduction-band bottom to HSE06's, electrons are bound hardly more deeply than in the perfect crystal, if at all, and may lie on the host. So that charge isn't counted. A charge more negative than 0 would be unusual for this defect, and isn't counted. Whether a charge more negative than +1 is stable isn't known, since that turns on an energy that this method can't give.", "These numbers aren't settled, and are only for information. With the Fermi level at the valence-band top, the formation energy came out at 1.91 eV at a charge of 0, 3.54 eV at −1, 6.68 eV at −2 and 9.55 eV at −3. Counted from the valence-band top, the runs put the level (+1/−1) at 2.17 eV and the level (−1/−3) at 3.00 eV.", "With the Fermi level less than 0.80 eV above the valence-band top its energy is below zero, so it would form until it had pushed the Fermi level back.", "The remaining notes are on the crystal's structure and ground state.", "Without spin–orbit coupling, a wide gap in r²SCAN of an oxide of Bi is typically within about 10% of the measured edge of absorption."], "on_the_method": {"known_error": "This sort of defect wasn't checked systematically, but donors' levels deeper than 0.1 eV were 0.4 eV from measured ones on average, and anion vacancies' 0.6 eV; formation energies were 0.5 eV off for Schottky and Frenkel pairs, nearly all in halides, and a like calculation of neutral oxygen vacancies was 0.8 eV off."}}, "run_times": {"this_property": ["Our DFT code, r²SCAN single point, 2 runs (64 atoms): 11 s (12 k-points) and 36 s (40 k-points) on 16 vCPUs (AMD EPYC).", "Our DFT code, HSE06 single point with band energies (64 atoms, 6 k-points, bands at 1 k-point): 5.1 min on 32 vCPUs (AMD EPYC).", "Our DFT code, r²SCAN single point with band energies (64 atoms, 20 k-points, bands at 4 k-points): 26 s on 16 vCPUs (AMD EPYC).", "Our DFT code, r²SCAN DFPT Γ-point phonons, permittivity and Born charges with their ground state (64 atoms, 12 k-points, further k-points of its own for the field's response): 8.8 min on 16 vCPUs (AMD EPYC).", "Our DFT code, r²SCAN DFPT Γ-point phonons with their ground state (64 atoms, 40 k-points): 58 min on 16 vCPUs (AMD EPYC).", "pydefect, finite-size charge corrections, 27 runs: 2 to 10 s each on 4 vCPUs, summing to 94 s.", "Its runs, timed or not, include those on the perfect crystal, and any on an element, but not those behind its hull of competing phases."]}}